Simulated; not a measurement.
{"formula": "Y2PtCu3", "space_group": "Pmm2", "property": "orbital make-up of the electronic states", "method": {"name": "r²SCAN, with Löwdin's projections of the states", "program": "our DFT code", "known_error": "In our tests on 61 crystals, our DFT code and VASP agreed within 0.05 eV on a centre and 1 point on a share nine times in ten, but another choice of orbitals often changes a share by 10 to 60% of itself, and typically moves a centre by 0.1 eV, or by 0.3 for an early metal's d and 0.7 for a metal's p."}, "notes": ["Our DFT code projects the states on free atoms' orbitals, made orthogonal by Löwdin's method, and our own script averages over energy, so counts and shares are approximate.", "A shell's centre is the mean energy of the middle 80% of its filled states, over all its element's atoms, and its marks are the means around their 10% and 90% points. Its count includes its share of the bonds, so a formally empty shell has one too.", "Energies are from the Fermi level, and states are counted down to −12 eV, or −17 for Y 4d. A shell may have gaps between its marks, so its centre is a mean and needn't be a level. Weight in a distant band can pull a mark far out, and the centre too.", "Densities of states are of both spins, and are converged to about 5%, except beside narrow peaks and in dips. Those at the Fermi level are averaged over about 0.1 eV, so beside a steep edge they take in its tail.", "The rest of the states lies in shells that aren't named, such as most elements' outer s, or in no orbital, as between the atoms. Most metals' empty p shells aren't projected on, so their neighbours' counts and shares take in part of that weight.", "The d shell of Y is wide enough to take in part of the neighbours' states, so its weight in the filled states and at the Fermi level can be too high.", "These states are calculated without spin–orbit coupling, which would split Pt 5d."], "structure": {"cell": {"a": 3.61, "b": 4.243, "c": 7.345}, "sites": [["Y", "1a", 0, 0, 0], ["Y", "1b", 0, 0.5, 0.4857], ["Pt", "1c", 0.5, 0, 0.3291], ["Cu", "1c", 0.5, 0, 0.6724], ["Cu", "1d", 0.5, 0.5, 0.1456], ["Cu", "1d", 0.5, 0.5, 0.822]], "relaxed_in": "r²SCAN", "starting_structure": "a calculated one from the Alexandria database"}, "values": {"filled_shells": {"Y 4d": {"electrons_per_atom": 2.1, "centre_eV": -2.67, "lower_mark_eV": -5.1, "upper_mark_eV": -0.2}, "Pt 5d": {"electrons_per_atom": 9.1, "centre_eV": -3.53, "lower_mark_eV": -4.7, "upper_mark_eV": -1.9}, "Cu 3d": {"electrons_per_atom": 9.7, "centre_eV": -3.12, "lower_mark_eV": -4.1, "upper_mark_eV": -2.1}}, "states_at_the_fermi_level_per_eV_per_atom": 0.62, "mean_states_per_eV_per_atom_in_ranges_from_the_fermi_level": {"−1.5 to 0 eV": 0.46, "−0.3 to 0 eV": 0.61, "0 to 0.3 eV": 0.58, "0 to 1.5 eV": 0.68}, "shares_at_the_fermi_level_percent": {"Y 4d": 52, "Cu 3d": 7, "Pt 5d": 5, "the rest": 36}, "states_at_the_fermi_level_per_eV_per_atom_of_its_element": {"Y 4d": 0.96, "Pt 5d": 0.19, "Cu 3d": 0.09}}, "ground_state": {"method": "r²SCAN", "program": "our DFT code", "energy_above_hull_meV_per_atom": 71, "magnetic_order": "none"}, "notes_on_the_results": {"notes": ["Within 1.5 eV of the Fermi level the density of states, per eV and atom and averaged over about 0.1 eV, is highest (0.80) at +0.95 eV. Within 1.5 eV of the Fermi level it is lowest (0.31) at −0.50 eV."]}, "run_times": {"this_property": ["Our DFT code, r²SCAN single point with density of states (6 atoms, 450 k-points, 2,592-point k-mesh for the density of states): 50 s on 16 vCPUs (Intel Xeon)."]}}